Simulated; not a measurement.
{"formula": "Zn2Ge3O8", "space_group": "P4_332", "property": "electronic permittivity and Born charges", "method": {"name": "HSE06 perturbation theory, with the ions held, on the structure from r²SCAN", "program": "dft", "known_error": "In our tests of HSE06 on 19 crystals without moments, the electronic permittivity was typically 2% from the measured one, and at worst 35% too low."}, "notes": ["The indices and the reflectance, at normal incidence, hold well below the gap and above the vibrations, and the polarisability is by Clausius and Mossotti's relation.", "Tensors have x along a and y in the plane of a and b, and a Born tensor is that of the atom at its site's listed position, with a row for each direction of the field. An element's sites are numbered in the structure's order.", "The structure's stability wasn't tested in HSE06.", "The remaining notes are on the crystal's structure and ground state.", "The gap in r²SCAN is typically 20 to 30% too narrow, by our tests."], "structure": {"cell": {"a": 8.217}, "sites": [["Zn", "8c", 0.0027, 0.0027, 0.0027], ["Ge", "12d", 0.125, 0.3714, 0.8786], ["O", "8c", 0.3877, 0.3877, 0.3877], ["O", "24e", 0.0986, 0.1394, 0.3959]], "relaxed_in": "r²SCAN", "starting_structure": "a calculated one from the Materials Project"}, "values": {"electronic_permittivity": 3.5, "refractive_index": 1.87, "principal_refractive_indices": [1.872, 1.872, 1.872], "birefringence": 0.0, "reflectance_below_the_gap": 0.092, "electronic_polarisability_Å3_per_formula_unit": 15.1, "electronic_permittivity_tensor": [[3.5, 0, 0], [0, 3.5, 0], [0, 0, 3.5]], "born_charges_e": [{"site": "Zn", "mean": 2.28, "tensor": [[2.28, -0.19, -0.02], [-0.02, 2.28, -0.19], [-0.19, -0.02, 2.28]]}, {"site": "Ge", "mean": 3.84, "tensor": [[3.85, -0.01, -0.01], [-0.19, 3.84, 0.51], [-0.19, 0.51, 3.84]]}, {"site": "O1", "mean": -2.13, "tensor": [[-2.13, -0.03, 0.01], [0.01, -2.13, -0.03], [-0.03, 0.01, -2.13]]}, {"site": "O2", "mean": -1.97, "tensor": [[-2.31, -0.25, -0.03], [-0.31, -1.35, 0.18], [0.06, 0.23, -2.24]]}]}, "ground_state": {"method": "r²SCAN", "program": "dft", "energy_above_hull_meV_per_atom": 5, "magnetic_order": "none"}, "notes_on_the_results": {"notes": ["The field's k-mesh was a little too coarse. So the response is corrected by two thirds of the change that r²SCAN shows from that mesh to a converged one, since HSE06's electronic permittivity changed by about that share in our tests. Uncorrected, its mean is 3.45."]}, "run_times": {"this_property": ["HSE06 single point (52 atoms, 4 k-points): 43 s on 16 vCPUs (AMD EPYC).", "HSE06 DFPT permittivity and Born charges with their ground state (52 atoms, 4 k-points): 4.5 min on 16 vCPUs (AMD EPYC).", "r²SCAN DFPT permittivity and Born charges with their ground state, 2 runs (52 atoms): 86 s (4 k-points) and 2.5 min (3×3×3 k-mesh, 4×4×4 k-mesh for the field's response in a reduced basis) on 16 vCPUs.", "Together these used 2.4 vCPU-hours."]}}